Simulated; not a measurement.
{"formula": "C15H16N2O2", "space_group": "P2_1", "property": "orbital make-up of the electronic states", "method": {"name": "r²SCAN+rVV10, with Löwdin's projections of the states", "program": "our DFT code", "known_error": "In our tests on 61 crystals, our DFT code and VASP agreed within 0.05 eV on a centre and 1 point on a share nine times in ten, but another choice of orbitals often changes a share by 10 to 60% of itself, and typically moves a centre by 0.1 eV, or by 0.3 for an early metal's d and 0.7 for a metal's p."}, "notes": ["Our DFT code projects the states on free atoms' orbitals, made orthogonal by Löwdin's method, and our own script averages over energy, so counts and shares are approximate.", "A shell's centre is the mean energy of the middle 80% of its filled states, over all its element's atoms, and its marks are the means around their 10% and 90% points. Its count includes its share of the bonds, so a formally empty shell has one too.", "Energies are from the valence-band top, and states are counted down to −12 eV. A shell may have gaps between its marks, so its centre is a mean and needn't be a level. Weight in a distant band can pull a mark far out, and the centre too.", "The shares of the highest filled and the lowest empty state are means over any states that are degenerate with them. Those within 0.3 eV can differ, since a flatter band nearby can outweigh that state.", "The rest of the states lies in shells that aren't named, such as most elements' outer s, or in no orbital, as between the atoms.", "The remaining notes are on the crystal's structure and ground state.", "In a crystal of molecules, the gap in r²SCAN+rVV10 was typically 35 to 45% narrower than by G₀W₀ in our tests."], "caution": "Some of these results are doubtful; see the notes after them.", "values": {"filled_shells": {"C 2p": {"electrons_per_atom": 2.7, "centre_eV": -5.54, "lower_mark_eV": -9.7, "upper_mark_eV": -1.8}, "H 1s": {"electrons_per_atom": 0.7, "centre_eV": -6.12, "lower_mark_eV": -10.1, "upper_mark_eV": -3.1}, "O 2p": {"electrons_per_atom": 4.4, "centre_eV": -4.51, "lower_mark_eV": -8.3, "upper_mark_eV": -1.1}, "N 2p": {"electrons_per_atom": 3.4, "centre_eV": -4.15, "lower_mark_eV": -9.0, "upper_mark_eV": -0.4}}, "shares_within_0.3_eV_of_the_valence_band_top_percent": {"N 2p": 45, "C 2p": 45, "H 1s": 6, "O 2p": 1, "the rest": 2}, "shares_within_0.3_eV_of_the_conduction_band_bottom_percent": {"C 2p": 72, "O 2p": 23, "H 1s": 1, "the rest": 4}, "shares_of_the_highest_filled_state_percent": {"N 2p": 45, "C 2p": 45, "H 1s": 6, "O 2p": 1, "the rest": 3}, "shares_of_the_lowest_empty_state_percent": {"C 2p": 71, "O 2p": 24, "H 1s": 1, "N 2p": 1, "the rest": 4}}, "structure": {"cell": {"a": 6.064, "b": 9.021, "c": 11.177, "beta": 96.98}, "sites": [["C", "2a", 0.003, 0, 0.2922], ["C", "2a", 0.0087, 0.107, 0.2043], ["C", "2a", 0.033, 0.3181, 0.0173], ["C", "2a", 0.1804, 0.4006, 0.3912], ["C", "2a", 0.1872, 0.9092, 0.3231], ["C", "2a", 0.2032, 0.1207, 0.1471], ["C", "2a", 0.2076, 0.4998, 0.3005], ["C", "2a", 0.3213, 0.1871, 0.5209], ["C", "2a", 0.3461, 0.2955, 0.4272], ["C", "2a", 0.3691, 0.93, 0.2611], ["C", "2a", 0.3827, 0.1071, 0.8958], ["C", "2a", 0.4025, 0.4966, 0.2444], ["C", "2a", 0.4114, 0.2245, 0.9938], ["C", "2a", 0.4283, 0.8955, 0.7183], ["C", "2a", 0.4595, 0.795, 0.6283], ["H", "2a", -0.0229, 0.3805, 0.092], ["H", "2a", 0.0309, 0.4038, 0.4354], ["H", "2a", 0.1072, 0.7546, 0.0278], ["H", "2a", 0.135, 0.676, 0.821], ["H", "2a", 0.1452, 0.4861, 0.6636], ["H", "2a", 0.085, 0.3976, 0.9531], ["H", "2a", 0.0833, 0.5834, 0.2738], ["H", "2a", 0.1851, 0.8233, 0.3904], ["H", "2a", 0.2481, 0.1362, 0.8252], ["H", "2a", 0.274, 0.8959, 0.7575], ["H", "2a", 0.3464, 1.0009, 0.9362], ["H", "2a", 0.3301, 0.7147, 0.5996], ["H", "2a", 0.4592, 0.106, 0.5363], ["H", "2a", 0.4298, 0.3341, 0.9547], ["H", "2a", 0.4402, 0.6988, 0.9444], ["H", "2a", 0.5151, 0.86, 0.28], ["O", "2a", 0.1661, 0.1818, 0.5812], ["O", "2a", 0.4134, 0.5969, 0.1559], ["N", "2a", 0.2208, 0.2255, 0.0603], ["N", "2a", 0.3795, 0.0311, 0.1748]], "relaxed_in": "r²SCAN+rVV10", "starting_structure": "a measured one from the Crystallography Open Database"}, "ground_state": {"method": "r²SCAN+rVV10", "program": "our DFT code", "energy_above_hull_meV_per_atom": 203, "magnetic_order": "none"}, "notes_on_the_results": {"notes": ["What a shell has below the lowest energy that is counted, as in the 2s bands of N, O and F, is left out, so its count can be short. That limit may run through a band here, so the marks and centres of H 1s may depend on it.", "The remaining notes are on the crystal's structure and ground state.", "The crystal's relaxation moved far from the starting structure.", "Its volume ends 10% smaller than in the measured structure from which it began. The calculation leaves out thermal and zero-point expansion."]}, "run_times": {"this_property": ["Our DFT code, r²SCAN+rVV10 single point with density of states (70 atoms, 36 k-points, 270-point k-mesh for the density of states): 5.2 min on 16 vCPUs (Intel Xeon)."]}}